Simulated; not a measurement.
{"formula": "Rb4Sm3NpS8", "space_group": "R-3m", "property": "band gap", "method": {"name": "HSE06, without phonons or spin–orbit coupling", "program": "our DFT code", "known_error": "We have no test on such magnets, and in our tests on four magnetic dioxides of actinides HSE06 missed the measured gap by 0.3 eV on average."}, "notes": ["Whether the gap is direct is left open, since the calculated cell is nearly 4 copies of a smaller one, whose bands it folds together.", "Real 4f levels can lie within the gap, and absorb light below it.", "Spin–orbit coupling, which is left out, splits a partly filled f shell, and may change this gap markedly.", "The remaining notes are on the crystal's structure and ground state.", "Sm is calculated as trivalent, with its 4f electrons held in the core, so their moment and levels are left out. Its PAW file is pslibrary's, regenerated with an added f projector that was set by agreement with VASP.", "Sm's empty 4f level may really lie below the conduction band, and narrow the gap.", "A partly filled 5f shell has several states in r²SCAN, and a calculation can end in one that is up to 0.1 eV per atom above the lowest, with another gap and another ranking of the magnetic orders.", "The ground state's moments on neptunium are the spins alone, without the orbital moments that spin–orbit coupling brings. The real moments on neptunium, and their order, may be quite different, or they may vanish.", "r²SCAN puts the filled 5f levels of neptunium too high and the empty ones too low, so the real gap may be much wider than r²SCAN's.", "The ground state's values with spin–orbit coupling are our DFT code's without it, plus the changes that VASP finds in r²SCAN, since our DFT code can't add it with our PAW files that hold 4f electrons in the core.", "r²SCAN+rVV10 can choose the wrong magnetic order, or give one to a crystal that really has none."], "caution": "The crystal's structure or ground state is in some doubt; see the notes after the results.", "values": {"band_gap_eV": 1.83, "gap_type": null, "least_direct_gap_eV": null, "band_gap_with_spin_orbit_eV": null}, "structure": {"cell": {"a": 8.283, "c": 22.849}, "sites": [["Rb", "3a", 0, 0, 0], ["Rb", "9e", 0.5, 0, 0], ["Sm", "9d", 0.5, 0, 0.5], ["Np", "3b", 0, 0, 0.5], ["S", "6c", 0, 0, 0.2326], ["S", "18h", 0.1673, 0.8327, 0.5657]], "relaxed_in": "r²SCAN+rVV10", "starting_structure": "a calculated one from the Alexandria database"}, "ground_state": {"method": "r²SCAN+rVV10", "program": "our DFT code", "energy_above_hull_meV_per_atom": 0, "band_gap_eV": 0.89, "band_gap_with_spin_orbit_eV": 0.73, "magnetic_order_without_4f_moments": "ferromagnetic", "kind_of_order_is_decided_in_this_method": false}, "notes_on_the_results": {"notes": ["HSE06 with spin–orbit coupling isn't set up here for magnets. The change that the coupling makes in VASP's r²SCAN would leave a gap of 1.67 eV, but what it does to this partly filled shell there needn't hold in HSE06.", "The remaining notes are on the crystal's structure and ground state.", "The magnetic order is undecided, since the lowest states are too close to rank with confidence.", "The gap depends on the order: in r²SCAN+rVV10 and on the same k-points, another state, with opposed spins and no net moment, has a gap that is 0.08 eV wider.", "The ground state's band edges weren't searched for again with spin–orbit coupling, so its gap with that may be too wide."]}, "run_times": {"this_property": ["Our DFT code, HSE06 single point with band energies, 2 runs (16 atoms, 16 k-points, bands at 2 k-points, spin-polarised): 3.1 min each on 16 vCPUs (Intel Xeon).", "Our DFT code, PBEsol+U single point, 2 runs (16 atoms, 9 k-points, spin-polarised): 6 to 55 s each on 4 vCPUs (AMD EPYC).", "Our DFT code, PBEsol+U search for the lowest filling of the orbitals (16 atoms, 9 k-points, spin-polarised, light settings): 8 s on 4 vCPUs (AMD EPYC).", "Together these used 1.7 vCPU-hours."]}}